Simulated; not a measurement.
{"formula": "LaCuS2", "space_group": "P2_1/c", "property": "point defect", "of": {"defect": "La on Cu's site"}, "method": {"name": "DD-RSH-CAM supercell at one k-point, with the atoms held where r²SCAN left them after a search in PBEsol, and corrected for its size", "program": "VASP 6.6.1, with our DFT code for the band gap and the permittivities, and pydefect 0.10.1 for the correction", "known_error": "This sort of defect wasn't checked systematically, but donors' levels deeper than 0.1 eV were 0.4 eV from measured ones on average, and anion vacancies' 0.2 eV."}, "notes": ["Charges from +2 to −4 were calculated, in a supercell of 48 atoms whose images lie 9.9 Å apart. There, at one mean-value k-point, away from Γ, VASP relaxed 30 defect structures with PBEsol, and then, with r²SCAN, the best at each charge that the defect held. A relaxation stops, often at its first step in the second functional, once it is predicted to gain under 4 meV more in the first or 8 meV in the second, and that gain is counted. One that runs out of steps may have up to 50 meV left. The size correction (after Kumagai and Oba) uses a static permittivity of 16.2 to 20.0 by axis.", "The remaining notes are on the crystal's structure and ground state.", "A real form can lie above another if it is made at high pressure or temperature. DFT can also misrank two forms, as r²SCAN puts rutile above anatase, and hcp Co above bcc.", "r²SCAN puts Cu's and Ag's filled d levels too high, so such a compound's gap is typically 0.6 to 1.1 eV too narrow, and can close."], "caution": "Some of these results are doubtful; see the notes after them.", "values": {}, "structure": {"cell": {"a": 6.618, "b": 7.311, "c": 6.929, "beta": 98.05}, "sites": [["La", "4e", 0.1898, 0.0534, 0.301], ["Cu", "4e", 0.4258, 0.6608, 0.4496], ["S", "4e", 0.092, 0.7261, 0.4984], ["S", "4e", 0.4156, 0.1173, 0.725]], "relaxed_in": "r²SCAN", "starting_structure": "a measured one from the Crystallography Open Database"}, "ground_state": {"method": "r²SCAN", "program": "our DFT code", "energy_above_hull_meV_per_atom": 12, "magnetic_order": "none"}, "notes_on_the_results": {"notes": ["VASP then ran DD-RSH-CAM on five of the defect's structures and on the perfect cell, with the atoms held. Those are the states that were stable in r²SCAN or might become so, and the hybrid hasn't tested any other charge. The valence-band top is the perfect cell's highest level, moved by r²SCAN's step from its k-point to the true top, and the gap of 2.5 eV is DD-RSH-CAM's by our DFT code. DD-RSH-CAM's share of exact exchange falls from 100% at short range to 12% at long range, which is the inverse of the crystal's electronic permittivity, and is half way between at 0.4 Å. In our tests DD-RSH-CAM gives Cu₂O its measured gap, but makes those of CuCl, CuBr and CuI 0.5 to 0.8 eV too wide.", "Its levels in DD-RSH-CAM aren't settled, since at a charge of −1 a carrier has a wide orbital, which in so small a cell gains up to 0.2 eV too much by exchange with itself.", "Counting from the valence-band top, the study from r²SCAN's energies, in HSE06's gap of 2.2 eV, has (+2/0) unsettled at 1.69 eV; (0/−3) at 2.19 eV. That puts (0/−3) 0.00 eV below HSE06's conduction-band bottom. Not all of that study's levels are settled.", "These further numbers aren't settled. By DD-RSH-CAM's own states, at +2, 0, −1, −2 and −3, (+2/0) lies 0.39 eV below the conduction-band bottom, and (0/−1) lies 0.03 eV below the conduction-band bottom. The energy of an electron in a wide orbital depends on the cell. At its one k-point, the perfect crystal's lowest empty level lies 0.39 eV above the conduction-band bottom, and the electron gains up to 0.22 eV by exchange with itself.", "The remaining notes are on the crystal's structure and ground state.", "The crystal lies 12 meV per atom above another structure of this formula, one from our own calculations in space group Pnma."]}, "run_times": {"this_property": ["Our DFT code, r²SCAN DFPT permittivity and Born charges with their ground state (16 atoms, 48 k-points, 5×5×5 k-mesh for the density and further k-points of its own for the field's response): 87 s on 16 vCPUs (AMD EPYC).", "Our DFT code, RPA@r²SCAN dielectric matrix at one q-point with its ground state (16 atoms, 2 k-points, 1,385 empty bands, 150 eV screening cutoff): 40 s on 16 vCPUs (AMD EPYC).", "Our DFT code, DD-RSH-CAM single point (16 atoms, 36 k-points): 2.4 min on 16 vCPUs (AMD EPYC).", "Our DFT code, r²SCAN single point (16 atoms, 36 k-points): 17 s on 4 vCPUs (AMD EPYC).", "Our DFT code, HSE06 single point (16 atoms, 36 k-points): 2.6 min on 16 vCPUs (AMD EPYC).", "Our DFT code, r²SCAN single point with band energies (16 atoms, 60 k-points, bands at 4 k-points): 18 s on 4 vCPUs (AMD EPYC).", "Our DFT code, r²SCAN DFPT Γ-point phonons, permittivity and Born charges with their ground state (16 atoms, 48 k-points, 5×5×5 k-mesh for the density and further k-points of its own for the field's response): 2.1 min on 16 vCPUs (AMD EPYC).", "pydefect, finite-size charge corrections, 38 runs: 2 to 3 s each on 4 vCPUs, summing to 82 s.", "Its runs, timed or not, include those on the perfect crystal, and the semilocal search for the defect's structures."]}}